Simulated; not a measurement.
{"series": "Loss of F from MFCl4 as a radical, in the gas", "what_changes": "the central atom, M", "about": "These values are gathered from the members' own records, and the series may have further members that aren't given here. A pair of members is compared in the methods that have both. The methods disagree on it if two put it in opposite orders, each by more than any stated margin, and it's otherwise too close to tell if one is within that margin. Signs are counted likewise. A percentage is null where the mean size is within the margin. Agreement between methods doesn't show that they're right.", "quantities": [{"quantity": "the reaction's enthalpy at 298 K, in kJ/mol", "methods_and_checks": ["Single points, in Gaussian bases, on PBE0-D3(BJ) structures, with shared vibrational and spin–orbit terms. CCSD(T) is in a triple-zeta basis, with MP2's correction to quadruple zeta. A member may never have been made. The check that follows covers only the members that are marked as within it. On 30 measured transition metals' bond enthalpies (nearly all to F, Cl or methyl, and none of them to Zr or Hf), ωB97M-V is off by a mean of 18 kJ/mol (4.8%), and passes the marks that were set beforehand."], "members": [{"member": "NbFCl4", "ωB97M-V": 429.5, "PBE0-D3(BJ)": 428.8, "r²SCAN-D4": 462.4, "ωB97M(2)": 440.7, "CCSD(T)": 435.6}, {"member": "TaFCl4", "note": "It's within the check.", "ωB97M-V": 507.7, "PBE0-D3(BJ)": 504.3, "r²SCAN-D4": 528.9, "ωB97M(2)": 515.9, "CCSD(T)": 518.7}, {"member": "MoFCl4", "note": "It's within the check.", "ωB97M-V": 312.0, "PBE0-D3(BJ)": 314.2, "r²SCAN-D4": 348.8, "ωB97M(2)": 326.2, "CCSD(T)": 315.7}], "agreement": {"margin": 4.0, "all methods": {"on_each_member's_sign": {"agree": 3, "disagree": 0}, "on_each_pair's_order": {"agree": 3, "disagree": 0}}, "PBE0-D3(BJ) against ωB97M-V": {"on_each_member's_sign": {"agree": 3, "disagree": 0}, "on_each_pair's_order": {"agree": 3, "disagree": 0}, "mean_difference": -0.633, "mean_absolute_difference_as_percent_of_the_mean_size": 0.5, "mean_absolute_difference_in_changes_between_members_as_percent_of_their_mean_size": 2.9}, "r²SCAN-D4 against ωB97M-V": {"on_each_member's_sign": {"agree": 3, "disagree": 0}, "on_each_pair's_order": {"agree": 3, "disagree": 0}, "mean_difference": 30.3, "mean_absolute_difference_as_percent_of_the_mean_size": 7.3, "mean_absolute_difference_in_changes_between_members_as_percent_of_their_mean_size": 8.0}, "ωB97M(2) against ωB97M-V": {"on_each_member's_sign": {"agree": 3, "disagree": 0}, "on_each_pair's_order": {"agree": 3, "disagree": 0}, "mean_difference": 11.2, "mean_absolute_difference_as_percent_of_the_mean_size": 2.7, "mean_absolute_difference_in_changes_between_members_as_percent_of_their_mean_size": 3.1}, "CCSD(T) against ωB97M-V": {"on_each_member's_sign": {"agree": 3, "disagree": 0}, "on_each_pair's_order": {"agree": 3, "disagree": 0}, "mean_difference": 6.93, "mean_absolute_difference_as_percent_of_the_mean_size": 1.7, "mean_absolute_difference_in_changes_between_members_as_percent_of_their_mean_size": 3.7}}}, {"quantity": "the length of the bond that breaks, in Å", "methods_and_checks": ["Relaxed in PBE0-D3(BJ), in the DFT code. On 33 measured gas-phase bond lengths, PBE0-D3(BJ) is off by a mean of 0.009 Å (0.5%), and passes the marks that were set beforehand."], "members": [{"member": "NbFCl4", "PBE0-D3(BJ)": 1.864}, {"member": "TaFCl4", "PBE0-D3(BJ)": 1.87}, {"member": "MoFCl4", "PBE0-D3(BJ)": 1.805}]}]}